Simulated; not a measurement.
{"formula": "K2Li4UO6", "space_group": "P-3m1", "property": "infrared spectrum", "method": {"name": "r²SCAN, from the harmonic vibrations at Γ and the Born charges", "program": "dft", "known_error": "In our tests of r²SCAN on 200 measured infrared and Raman lines of 41 crystals, half of the frequencies were within 1.6% and nine in ten within 7%, soft ones worst, but no intensity was compared with a measurement."}, "notes": ["By symmetry, the optical modes are 3A1g + 4Eg, seen in Raman spectra alone; 6A2u + 8Eu, seen in infrared spectra alone; and 2A1u + A2g, seen in neither.", "Only a few kinds of bond are examined in naming a mode's motion, so it may also stretch others.", "The lines are at their harmonic, transverse frequencies, and a negative one is imaginary. Stability away from Γ wasn't calculated. Intensities are areas, averaged over directions and for a mole of the formula as it's written. A relative one has the largest as 100, and is null where symmetry forbids the line. Brackets give the direction of the field that is absorbed. Only the main shares of the kinetic energy are given.", "In our test on UO₂F₂, two programs' U–O stretches differed by 5 to 7%.", "The values leave out spin–orbit coupling.", "The remaining notes are on the crystal's structure and ground state.", "Where empty 5f levels set the gap, that in r²SCAN can be far narrower than a hybrid functional's, and we haven't tested it against measurement.", "With spin–orbit coupling a gap in r²SCAN is usually too narrow, so it needn't be nearer the real one than the gap without."], "caution": "Some of these results are doubtful; see the notes after them.", "structure": {"cell": {"a": 6.038, "c": 5.587}, "sites": [["K", "2d", "1/3", "2/3", 0.0387], ["Li", "1a", 0, 0, 0], ["Li", "3f", 0.5, 0, 0.5], ["U", "1b", 0, 0, 0.5], ["O", "6i", 0.1648, 0.8352, 0.7064]], "relaxed_in": "r²SCAN", "starting_structure": "a calculated one from the Materials Project"}, "values": {"infrared_active_lines": 14, "strongest_line_cm-1": null, "as_calculated_for_the_unstable_structure": {"strongest_line_cm-1": 575, "its_intensity_km_per_mol": 2106, "total_intensity_km_per_mol": 7110, "highest_polar_longitudinal_frequency_cm-1": 716, "lines": [{"frequency_cm-1": -177, "symmetry": "Eu (⊥ c)", "relative_intensity": 10, "raman_active": false, "kinetic_energy": "Li 65%, O 27%"}, {"frequency_cm-1": -94, "symmetry": "Eg", "relative_intensity": null, "raman_active": true, "kinetic_energy": "O 100%", "motion": "turns UO₆ groups"}, {"frequency_cm-1": -61, "symmetry": "A2g", "relative_intensity": null, "raman_active": false, "kinetic_energy": "O 100%", "motion": "turns UO₆ groups"}, {"frequency_cm-1": 117, "symmetry": "Eu (⊥ c)", "relative_intensity": 5, "raman_active": false, "kinetic_energy": "K 75%"}, {"frequency_cm-1": 132, "symmetry": "A2u (∥ c)", "relative_intensity": 0, "raman_active": false, "kinetic_energy": "K 41%, U 29%, Li 27%"}, {"frequency_cm-1": 136, "symmetry": "Eg", "relative_intensity": null, "raman_active": true, "kinetic_energy": "K 98%"}, {"frequency_cm-1": 166, "symmetry": "Eu (⊥ c)", "relative_intensity": 2, "raman_active": false, "kinetic_energy": "Li 97%"}, {"frequency_cm-1": 167, "symmetry": "A1g", "relative_intensity": null, "raman_active": true, "kinetic_energy": "K 99%"}, {"frequency_cm-1": 175, "symmetry": "A1u", "relative_intensity": null, "raman_active": false, "kinetic_energy": "O 98%", "motion": "bends UO₆ groups"}, {"frequency_cm-1": 203, "symmetry": "A2u (∥ c)", "relative_intensity": 34, "raman_active": false, "kinetic_energy": "O 68%, Li 17%", "motion": "bends UO₆ groups"}, {"frequency_cm-1": 230, "symmetry": "Eu (⊥ c)", "relative_intensity": 35, "raman_active": false, "kinetic_energy": "O 63%, Li 22%, U 15%", "motion": "bends UO₆ groups"}, {"frequency_cm-1": 266, "symmetry": "A2u (∥ c)", "relative_intensity": 0, "raman_active": false, "kinetic_energy": "Li 69%, K 27%"}, {"frequency_cm-1": 272, "symmetry": "Eu (⊥ c)", "relative_intensity": 2, "raman_active": false, "kinetic_energy": "O 66%, Li 30%", "motion": "bends UO₆ groups"}, {"frequency_cm-1": 337, "symmetry": "Eg", "relative_intensity": null, "raman_active": true, "kinetic_energy": "O 98%", "motion": "bends UO₆ groups"}, {"frequency_cm-1": 347, "symmetry": "Eu (⊥ c)", "relative_intensity": 54, "raman_active": false, "kinetic_energy": "Li 90%"}, {"frequency_cm-1": 353, "symmetry": "A1g", "relative_intensity": null, "raman_active": true, "kinetic_energy": "O 100%", "motion": "bends UO₆ groups"}, {"frequency_cm-1": 364, "symmetry": "A1u", "relative_intensity": null, "raman_active": false, "kinetic_energy": "Li 98%"}, {"frequency_cm-1": 416, "symmetry": "A2u (∥ c)", "relative_intensity": 18, "raman_active": false, "kinetic_energy": "Li 84%"}, {"frequency_cm-1": 450, "symmetry": "Eu (⊥ c)", "relative_intensity": 31, "raman_active": false, "kinetic_energy": "Li 79%, O 16%"}, {"frequency_cm-1": 465, "symmetry": "Eg", "relative_intensity": null, "raman_active": true, "kinetic_energy": "O 100%", "motion": "stretches U–O antisymmetrically"}, {"frequency_cm-1": 482, "symmetry": "A2u (∥ c)", "relative_intensity": 4, "raman_active": false, "kinetic_energy": "Li 87%"}, {"frequency_cm-1": 575, "symmetry": "Eu (⊥ c)", "relative_intensity": 100, "raman_active": false, "kinetic_energy": "O 83%", "motion": "stretches U–O antisymmetrically"}, {"frequency_cm-1": 628, "symmetry": "A2u (∥ c)", "relative_intensity": 43, "raman_active": false, "kinetic_energy": "O 82%", "motion": "stretches U–O antisymmetrically"}, {"frequency_cm-1": 739, "symmetry": "A1g", "relative_intensity": null, "raman_active": true, "kinetic_energy": "O 100%", "motion": "stretches U–O symmetrically"}]}}, "ground_state": {"method": "r²SCAN", "program": "dft", "energy_above_hull_meV_per_atom": 155, "magnetic_order": "none"}, "notes_on_the_results": {"notes": ["No line or strength counts as a value, since the structure is unstable.", "The Born charges, as means over directions and each element's atoms, are 1.32 for K, 1.00 for Li, 4.38 for U and −1.84 for O. A line's dipole needn't follow from the mean Born charges, since their principal values run from 0.67 to 1.64 for Li and from −3.12 to −1.13 for O.", "An imaginary frequency means that in r²SCAN the crystal would distort along that vibration. Moving the atoms along the vibration at 177i cm⁻¹ would lower the space group to Cm or C2, or further, depending on how its components are combined."]}, "run_times": {"this_property": ["r²SCAN DFPT Γ-point phonons, permittivity and Born charges with their ground state (13 atoms, 5×5×5 k-mesh, 6×6×6 k-mesh for the field's response in a reduced basis, 10×10×10 k-mesh for the sum of the electric susceptibility): 7.1 min on 16 vCPUs (Intel Xeon)."]}}